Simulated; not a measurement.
{"formula": "Ca2Au3Bi", "space_group": "Pmm2", "property": "Mössbauer parameters", "of": {"nucleus": "197Au"}, "method": {"name": "r²SCAN", "program": "dft", "known_error": "Those of linear gold(I) were 11 to 38% too small, and those of square-planar gold(III) up to 1.9 mm/s off, most of all where the measured one is near zero."}, "notes": ["Spin–orbit coupling is left out, which can move the gradients at and beside Au and Bi. In our tests it moved some heavy elements' by next to nothing, and Bi's in Bi₂Se₃ by over half.", "The line was fitted to shifts from −1.47 to +2.45 mm/s, so one outside that range may be further off."], "structure": {"cell": {"a": 3.585, "b": 4.674, "c": 8.681}, "sites": [["Ca", "1a", 0, 0, 0], ["Ca", "1b", 0, 0.5, 0.4378], ["Au", "1c", 0.5, 0, 0.297], ["Au", "1c", 0.5, 0, 0.6099], ["Au", "1d", 0.5, 0.5, 0.1316], ["Bi", "1d", 0.5, 0.5, 0.795]], "relaxed_in": "r²SCAN", "starting_structure": "a calculated one from the Alexandria database"}, "values": {"sites": {"Au1": {"isomer_shift_mm_per_s": null, "quadrupole_splitting_mm_per_s": 4.08, "Vzz_1e21_V_per_m2": 36.8, "asymmetry": 0.52, "Vzz_axis": "along a"}, "Au2": {"isomer_shift_mm_per_s": null, "quadrupole_splitting_mm_per_s": 3.59, "Vzz_1e21_V_per_m2": 33.5, "asymmetry": 0.25, "Vzz_axis": "along a"}, "Au3": {"isomer_shift_mm_per_s": null, "quadrupole_splitting_mm_per_s": 3.24, "Vzz_1e21_V_per_m2": 29.9, "asymmetry": 0.37, "Vzz_axis": "along a"}}}, "ground_state": {"method": "r²SCAN", "program": "dft", "energy_above_hull_meV_per_atom": 58, "magnetic_order": "none"}, "notes_on_the_results": {"notes": ["The parameters are for atoms at rest. Velocities are for the γ ray of 77.3 keV. The splitting has the sign of eQVzz, for the ground level's tabulated quadrupole moment Q of +547 mb (Stone, IAEA, INDC(NDS)-0833, 2021). A site's number counts its element's sites in the structure's order.", "At Au1 the isomer shift comes out as +4.39 mm/s.", "At Au2 the isomer shift comes out as +3.51 mm/s.", "At Au3 the isomer shift comes out as +4.78 mm/s.", "By Löwdin's projections in the DFT code, Au1's d orbitals hold 9.72 electrons, and dxy + dx²−y² − (dxz + dyz)/2 − dz² is −0.03, with z along the axis of Vzz; Au2's d orbitals hold 9.74 electrons, and dxy + dx²−y² − (dxz + dyz)/2 − dz² is −0.06, with z along the axis of Vzz; Au3's d orbitals hold 9.72 electrons, and dxy + dx²−y² − (dxz + dyz)/2 − dz² is −0.03, with z along the axis of Vzz. These counts move charge from anions to cations, so they compare only between sites with like neighbours, and to about 0.03 electron. A positive imbalance makes Vzz more positive, but uneven p orbitals, which aren't counted, often outweigh it.", "The isomer shift is against a source in Pt, from the density at the nucleus by a straight line that is fitted to the measured shifts of 12 sites. It misses those by nearly a fifth of their range, so the shift isn't given as a value."]}, "run_times": {"this_property": ["r²SCAN single point with electric field gradients (6 atoms, 2,652 k-points): 3.7 min on 4 vCPUs (Intel Xeon).", "r²SCAN single point with electric field gradients on a coarser k-mesh as a check (6 atoms, 1,300 k-points): 79 s on 4 vCPUs (Intel Xeon).", "r²SCAN single point (6 atoms, 630 k-points): 38 s on 4 vCPUs (AMD EPYC).", "Together these used 23 vCPU-minutes."]}}